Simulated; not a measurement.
{"material": "amorphous SiO₂/largely crystalline HfO₂ with an oxide layer of 50% Dy and 50% Pa", "family": "dipole layers between amorphous silica and largely crystalline hafnia", "design": {"dopant": "Dy", "codopant": "Pa", "share": 50}, "added_cations_1e14_per_cm2": {"Dy": 3.63, "Pa": 3.63}, "method": "Learned potentials made this structure. NEP89 quenched the two films, and PET-MAD relaxed them, and then, with every mass set to 25 u, melted the middle of the stack at 5000 K, held it at 3200 K for 4.5 ps, cooled it to 1400 K in 9 ps and then to 100 K, and relaxed it. r²SCAN in our DFT code at 500 eV (PAW, Γ point, dipole correction) then relaxed it for up to 12 steps, towards 0.12 eV/Å. Atoms tagged 0 stayed where the potentials put them, and those tagged 2 moved as one body. The undoped stacks' and crystalline oxides' values were calculated beforehand in our DFT code, with the same PAW files. A threshold shift is the vacuum step of a blank, which is the same stack with a layer of HfO₂, less this stack's. The learned potential is poor for open 4f shells, so it melted Y in place of Dy, and only the DFT relaxation tells the two apart. There Dy is trivalent, with its 4f electrons held in the core, so their levels are left out of the gap.", "check_against_measurements": "This method missed its check: for six elements, differences between mean shifts were 0.32 V off, where 0.25 was allowed and predicting no change gives 0.44. That supports a large change's direction, and not its size. The other quantities are unchecked. Measured with Dy alone, in other stacks: about −0.25 V from a 1 nm cap, of which an unknown share reached the interface (Van Elshocht et al., Journal of Vacuum Science and Technology B 27, 209, 2009). No measured shift was compared for Pa.", "limits": "There is no silicon channel, gate metal or fixed charge, and the layer was put at the interface by hand. The potentials have no explicit long-range electrostatics. PET-MAD's energies favour large dipoles more than r²SCAN's do, so it probably exaggerates differences between layers. The slab's free faces can set its gap. The melt's height is fixed by an assumed volume for each oxide, which the added thickness mostly repeats.", "note": "This is one small glass. Its step scatters from glass to glass by 0.6 to 1.2 V, depending on the layer, so only the mean of many is a prediction. A state's shares are as our DFT code divides it among the atoms, and another division would give other shares.", "caution": "Some of these results are doubtful; see the notes after them.", "zero_of_the_shifts": "The blank only adds HfO₂ to HfO₂, which should shift nothing, yet its vacuum step lies 0.26 ± 0.05 V from that of the stack with no layer, for an unknown cause. So the zero of these shifts is unsure by about that much, and those from the blank were mostly more negative than the measured ones. This layer's mean shift is negative from the blank and positive from the stack with no layer, so the calculation doesn't show which way it moves a threshold.", "threshold_shift_of_all_cells_V": {"mean": -0.192, "standard_error": 0.068, "cells": 128, "mean_from_the_stack_with_no_layer": 0.073}, "r2SCAN": {"vacuum_step_hafnia_less_silica_eV": 0.0, "slab_gap_eV": 2.445, "highest_filled_state_shares": {"O": 0.95, "Si": 0.0, "Hf": 0.05, "Pa": 0.0, "Dy": 0.0}, "lowest_empty_state_shares": {"O": 0.11, "Si": 0.0, "Hf": 0.0, "Pa": 0.89, "Dy": 0.0}, "threshold_shift_V": -0.454, "largest_force_left_eV_per_angstrom": 0.114, "dopants": {"Dy": {"effective_coordination_number": 4.73, "oxygen_bond_angstrom": 2.23, "share_of_its_oxygens_on_Si": 0.41, "share_of_its_oxygens_on_Hf": 0.41}, "Pa": {"effective_coordination_number": 4.55, "oxygen_bond_angstrom": 2.135, "share_of_its_oxygens_on_Si": 0.32, "share_of_its_oxygens_on_Hf": 0.58}}, "Si_O_Si_bridges": 40, "oxygens_on_one_Si": 16, "O_O_bonds": 0}, "structure_from_the_learned_potentials": {"cell_angstrom": [10.5, 10.5, 30.0], "elements": "O O Si Si Si O O O Si O O Si O O Si O Si O Si Si O O O O O Si O Si O O O O Si O Si Si O O Si O O O O Si O O O O O O Si O O Si O O O O O O Si O Si O Si Si O O O Si Si O O O O O O O Hf O O Hf O Hf O Hf Hf O Hf O Hf Hf O O Hf O O O Hf O O O O O O Hf O O Hf O O Hf O O Hf O Hf O Hf O Hf Hf Hf O Hf O Hf O O O Hf O O O O O O O O O Hf O O Hf O O Pa Pa Dy O Dy O O Pa O Dy O O Dy Pa O O O O O O O O", "tags": "111000111001100110111010000111100000001000100111101011110011111010111000221111211121221112211211222122211221112111112111122122111212121122111112111111111111111111111111", "positions_angstrom": [[4.543, 9.548, 10.997], [8.277, 8.858, 10.805], [0.629, 5.895, 11.219], [5.177, 0.056, 7.023], [10.236, 8.836, 7.409], [8.065, 0.122, 8.722], [5.508, 3.6, 10.413], [2.082, 10.185, 10.299], [3.923, 9.506, 16.279], [1.141, 4.42, 7.802], [4.697, 5.555, 5.842], [3.082, 1.858, 12.404], [2.337, 9.607, 15.779], [2.021, 5.082, 5.438], [1.091, 3.98, 6.236], [7.643, 5.314, 14.733], [2.992, 9.636, 11.513], [6.965, 6.523, 6.986], [9.005, 9.99, 9.869], [4.732, 4.745, 9.587], [1.294, 6.227, 9.767], [5.476, 10.496, 8.586], [8.244, 6.676, 9.468], [4.266, 1.364, 6.624], [8.49, 2.088, 6.993], [3.159, 6.142, 5.968], [2.283, 10.496, 5.652], [5.239, 0.252, 10.126], [2.64, 2.814, 13.65], [2.126, 2.167, 11.074], [4.677, 6.122, 10.434], [9.384, 10.019, 6.613], [2.674, 8.983, 6.166], [4.204, 9.258, 6.743], [2.622, 1.268, 6.636], [8.585, 3.684, 6.649], [8.774, 4.814, 7.83], [2.877, 6.382, 7.555], [2.514, 1.168, 9.78], [6.706, 0.15, 6.417], [2.934, 7.616, 5.284], [1.292, 8.655, 6.998], [2.881, 2.72, 16.247], [8.154, 0.487, 7.144], [1.854, 2.555, 6.058], [5.402, 7.635, 12.867], [3.164, 4.427, 9.288], [0.254, 4.282, 15.943], [7.297, 2.72, 12.111], [9.471, 7.399, 7.216], [7.81, 1.185, 11.84], [7.084, 4.106, 6.059], [7.892, 6.565, 12.209], [3.624, 3.342, 14.958], [6.554, 0.572, 10.966], [5.353, 4.594, 12.795], [10.009, 3.853, 5.803], [5.543, 4.683, 8.206], [1.803, 5.808, 12.395], [10.416, 9.551, 14.627], [8.63, 7.267, 10.933], [9.136, 0.757, 10.938], [8.254, 6.568, 13.819], [2.164, 1.002, 8.196], [5.758, 3.276, 11.969], [2.068, 5.464, 8.619], [2.891, 0.258, 12.72], [4.104, 1.387, 9.942], [2.474, 8.259, 12.085], [8.352, 6.4, 7.848], [6.032, 5.204, 6.732], [10.206, 9.215, 8.989], [9.325, 3.357, 23.071], [1.819, 10.217, 22.452], [10.018, 1.829, 21.206], [3.926, 10.265, 17.733], [3.141, 7.388, 14.398], [10.391, 8.522, 20.351], [3.262, 8.618, 22.901], [5.005, 9.912, 15.208], [4.693, 1.796, 21.098], [3.753, 8.518, 19.099], [9.904, 8.701, 24.716], [5.797, 3.576, 21.853], [1.85, 1.622, 24.377], [3.031, 1.581, 22.714], [3.064, 6.328, 16.295], [4.951, 5.623, 22.002], [1.127, 3.069, 17.217], [4.079, 3.399, 22.867], [8.636, 1.438, 22.867], [0.455, 0.112, 20.806], [10.419, 6.124, 18.67], [6.76, 4.773, 23.612], [5.911, 10.463, 21.807], [7.194, 1.27, 20.328], [9.716, 7.051, 22.83], [7.162, 7.764, 24.642], [5.887, 6.637, 23.691], [10.004, 2.341, 13.725], [9.83, 10.192, 22.576], [1.455, 3.573, 22.578], [1.931, 8.669, 24.531], [6.764, 2.116, 22.704], [9.882, 6.376, 14.121], [0.576, 6.944, 24.291], [1.673, 6.833, 22.592], [2.088, 1.625, 20.929], [6.227, 6.328, 20.53], [10.216, 5.114, 21.045], [1.842, 5.048, 24.6], [3.723, 1.148, 19.392], [5.17, 4.975, 16.906], [5.157, 2.229, 18.344], [8.51, 8.784, 19.346], [10.302, 3.356, 18.88], [8.67, 5.261, 22.832], [5.011, 7.088, 19.241], [1.054, 3.447, 20.558], [9.644, 0.102, 19.096], [1.145, 6.852, 20.33], [2.973, 5.194, 22.892], [0.462, 3.406, 24.272], [2.341, 5.077, 20.669], [8.332, 8.56, 23.237], [9.846, 1.44, 24.559], [4.198, 4.073, 18.399], [7.278, 9.989, 18.146], [7.905, 6.794, 19.38], [7.329, 10.354, 23.235], [6.721, 4.055, 15.991], [9.866, 5.231, 24.612], [4.65, 9.979, 20.176], [5.346, 8.409, 22.454], [7.377, 6.873, 22.213], [2.818, 8.098, 20.894], [3.892, 6.784, 23.952], [4.258, 0.042, 23.139], [8.076, 4.634, 17.519], [1.901, 7.827, 18.521], [8.957, 4.969, 19.371], [1.875, 10.422, 19.193], [2.503, 2.841, 18.896], [0.638, 10.29, 24.165], [7.645, 2.145, 16.376], [1.19, 7.09, 15.994], [0.774, 9.61, 17.526], [1.263, 8.216, 14.106], [6.363, 9.316, 13.722], [9.599, 8.45, 17.372], [0.456, 4.138, 13.591], [7.615, 4.583, 20.992], [3.274, 4.94, 14.805], [4.026, 6.316, 12.504], [7.798, 7.949, 14.5], [9.244, 1.021, 14.965], [2.515, 5.038, 17.661], [5.208, 3.06, 15.019], [9.702, 6.17, 16.505], [7.56, 1.455, 18.446], [7.821, 0.426, 13.274], [7.515, 9.187, 20.973], [0.284, 1.232, 16.772], [4.692, 2.084, 12.36], [10.298, 4.59, 11.533], [10.21, 7.253, 11.366], [4.095, 7.964, 16.886], [5.424, 4.453, 19.883]]}, "structure_after_r2SCAN": {"cell_angstrom": [10.5, 10.5, 30.0], "elements": "O O Si Si Si O O O Si O O Si O O Si O Si O Si Si O O O O O Si O Si O O O O Si O Si Si O O Si O O O O Si O O O O O O Si O O Si O O O O O O Si O Si O Si Si O O O Si Si O O O O O O O Hf O O Hf O Hf O Hf Hf O Hf O Hf Hf O O Hf O O O Hf O O O O O O Hf O O Hf O O Hf O O Hf O Hf O Hf O Hf Hf Hf O Hf O Hf O O O Hf O O O O O O O O O Hf O O Hf O O Pa Pa Dy O Dy O O Pa O Dy O O Dy Pa O O O O O O O O", "tags": "111000111001100110111010000111100000001000100111101011110011111010111000221111211121221112211211222122211221112111112111122122111212121122111112111111111111111111111111", "positions_angstrom": [[4.425, 9.403, 10.83], [8.258, 8.826, 10.78], [0.603, 5.877, 11.185], [5.177, 0.056, 7.023], [10.236, 8.836, 7.409], [8.065, 0.122, 8.722], [5.512, 3.587, 10.402], [1.97, 10.175, 10.296], [3.692, 9.384, 16.203], [1.141, 4.42, 7.802], [4.697, 5.555, 5.842], [3.03, 1.814, 12.37], [2.143, 9.436, 15.624], [2.021, 5.082, 5.438], [1.091, 3.98, 6.236], [7.7, 5.026, 14.568], [2.931, 9.571, 11.451], [6.965, 6.523, 6.986], [8.988, 9.971, 9.87], [4.735, 4.738, 9.589], [1.259, 6.237, 9.736], [5.476, 10.496, 8.586], [8.232, 6.654, 9.46], [4.266, 1.364, 6.624], [8.49, 2.088, 6.993], [3.159, 6.142, 5.968], [2.283, 10.496, 5.652], [5.177, 0.164, 10.122], [2.536, 2.679, 13.67], [2.057, 2.156, 11.06], [4.652, 6.099, 10.468], [9.384, 10.019, 6.613], [2.674, 8.983, 6.166], [4.204, 9.258, 6.743], [2.622, 1.268, 6.636], [8.585, 3.684, 6.649], [8.774, 4.814, 7.83], [2.877, 6.382, 7.555], [2.459, 1.143, 9.787], [6.706, 0.15, 6.417], [2.934, 7.616, 5.284], [1.292, 8.655, 6.998], [2.902, 2.728, 16.276], [8.154, 0.487, 7.144], [1.854, 2.555, 6.058], [5.296, 7.726, 12.869], [3.16, 4.43, 9.292], [0.196, 4.168, 15.838], [7.226, 2.625, 12.146], [9.471, 7.399, 7.216], [7.716, 1.083, 11.875], [7.084, 4.106, 6.059], [7.839, 6.543, 12.174], [3.582, 3.244, 14.903], [6.456, 0.467, 11.019], [5.39, 4.641, 12.765], [10.009, 3.853, 5.803], [5.543, 4.683, 8.206], [1.787, 5.762, 12.344], [10.25, 9.42, 14.567], [8.608, 7.247, 10.92], [9.061, 0.707, 10.974], [8.211, 6.38, 13.768], [2.164, 1.002, 8.196], [5.732, 3.279, 11.97], [2.068, 5.464, 8.619], [2.918, 0.205, 12.648], [4.049, 1.315, 9.989], [2.398, 8.206, 12.045], [8.352, 6.4, 7.848], [6.032, 5.204, 6.732], [10.206, 9.215, 8.989], [9.048, 3.183, 22.972], [1.542, 10.044, 22.354], [9.708, 1.662, 21.074], [3.535, 10.118, 17.654], [3.022, 7.303, 14.311], [10.147, 8.372, 20.236], [2.985, 8.444, 22.802], [4.849, 9.856, 15.241], [4.408, 1.605, 21.022], [3.528, 8.33, 19.019], [9.627, 8.528, 24.617], [5.511, 3.391, 21.748], [1.573, 1.449, 24.279], [2.754, 1.408, 22.616], [2.926, 6.216, 16.182], [4.681, 5.45, 21.884], [0.997, 2.947, 17.147], [3.802, 3.226, 22.768], [8.36, 1.265, 22.768], [0.158, -0.035, 20.724], [10.221, 5.964, 18.596], [6.484, 4.6, 23.513], [5.639, 10.268, 21.717], [6.888, 0.971, 20.219], [9.439, 6.878, 22.731], [6.886, 7.591, 24.544], [5.61, 6.464, 23.592], [9.946, 2.251, 13.585], [9.553, 10.019, 22.477], [1.178, 3.4, 22.479], [1.654, 8.496, 24.432], [6.498, 1.939, 22.567], [9.849, 6.276, 14.008], [0.3, 6.77, 24.192], [1.396, 6.659, 22.494], [1.802, 1.472, 20.833], [5.97, 6.102, 20.428], [9.954, 4.942, 20.956], [1.566, 4.875, 24.502], [3.442, 0.973, 19.335], [5.17, 4.761, 16.774], [4.996, 1.941, 18.249], [8.266, 8.55, 19.253], [10.172, 3.241, 18.747], [8.393, 5.087, 22.733], [4.803, 6.923, 19.134], [0.841, 3.312, 20.465], [9.405, -0.087, 18.906], [0.897, 6.692, 20.258], [2.697, 5.02, 22.793], [0.185, 3.232, 24.173], [2.064, 4.942, 20.597], [8.056, 8.387, 23.139], [9.569, 1.267, 24.46], [4.072, 3.836, 18.158], [7.012, 9.694, 18.025], [7.669, 6.586, 19.268], [7.053, 10.181, 23.136], [6.698, 3.858, 15.845], [9.589, 5.058, 24.513], [4.399, 9.802, 20.067], [5.07, 8.235, 22.355], [7.093, 6.69, 22.102], [2.574, 7.909, 20.787], [3.615, 6.611, 23.854], [3.981, -0.132, 23.04], [7.985, 4.48, 17.37], [1.662, 7.728, 18.394], [8.743, 4.801, 19.278], [1.598, 10.258, 19.164], [2.341, 2.711, 18.814], [0.361, 10.117, 24.066], [7.548, 1.932, 16.294], [1.063, 6.936, 15.864], [0.565, 9.461, 17.494], [1.104, 8.088, 14.016], [6.377, 9.17, 13.963], [9.442, 8.246, 17.296], [0.416, 4.053, 13.514], [7.352, 4.39, 20.86], [3.259, 4.843, 14.688], [3.998, 6.311, 12.51], [7.69, 7.629, 14.642], [9.241, 0.955, 14.901], [2.457, 4.97, 17.6], [5.149, 2.892, 14.885], [9.564, 6.049, 16.437], [7.222, 1.175, 18.33], [7.738, 0.3, 13.303], [7.3, 8.968, 20.886], [0.266, 1.12, 16.654], [4.603, 2.156, 12.335], [10.253, 4.579, 11.466], [10.186, 7.236, 11.373], [3.941, 7.848, 16.795], [5.14, 4.228, 19.756]]}, "notes_on_the_results": {"known_limit": "Where our DFT code holds a lanthanide's 4f shell in the core, it uses pslibrary's PAW files with an added f projector. That projector was set by agreement with VASP, so a repeat in VASP isn't wholly independent. "}, "run_times": ["melt and quench of 2 cells with the learned potential PET-MAD, 64 runs (168 atoms): 2,068 to 5,717 s each on 4 vCPUs (AMD EPYC, Intel Xeon).", "r²SCAN relaxation in our DFT code, 128 runs (168 atoms): 324 to 1,745 s each on 16 vCPUs (AMD EPYC, Intel Xeon).", "HSE06 single point in our DFT code, 4 runs (168 atoms): 558 to 1,203 s each on 16 vCPUs (AMD EPYC, Intel Xeon)."]}